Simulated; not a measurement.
{"formula": "Ga2TeSe2", "space_group": "I4_1md", "property": "point defect", "of": {"defect": "interstitial H"}, "method": {"name": "DD-RSH-CAM supercell at one k-point, with the atoms held where r²SCAN+rVV10 left them after a search in PBEsol, and corrected for its size", "program": "VASP 6.6.1, with our DFT code for the band gap and the permittivities, and pydefect 0.10.1 for the correction", "known_error": "Hydrogen's levels were 0.13 eV from measured ones on average in eight semiconductors."}, "notes": ["Charges from +1 to −1 were calculated, in a supercell of 50 atoms whose images lie 10.7 Å apart. There, at one mean-value k-point, away from Γ, VASP relaxed eleven defect structures with PBEsol, and then, with r²SCAN+rVV10, the best at each charge that the defect held. A relaxation stops, often at its first step in the second functional, once it is predicted to gain under 4 meV more in the first or 8 meV in the second, and that gain is counted. One that runs out of steps may have up to 50 meV left. The size correction (after Kumagai and Oba) uses a static permittivity of 7.8 to 9.5 by axis.", "VASP then ran DD-RSH-CAM on four of the defect's structures and on the perfect cell, with the atoms held. Those are the states that were stable in r²SCAN or might become so, and the hybrid hasn't tested any other charge. The valence-band top is the perfect cell's highest level, moved by r²SCAN's step from its k-point to the true top, and the gap of 3.0 eV is DD-RSH-CAM's by our DFT code. These values leave out spin–orbit coupling, which narrows the ground state's gap by 0.17 eV. DD-RSH-CAM's share of exact exchange falls from 100% at short range to 16% at long range, which is the inverse of the crystal's electronic permittivity, and is half way between at 0.4 Å.", "Only its likeliest places were calculated, so a lower one may have been missed. Only the nearest neighbours are listed, so longer bonds may be left out.", "The remaining notes are on the crystal's structure and ground state.", "The gap in r²SCAN+rVV10 is typically 20 to 30% too narrow, by our tests.", "With spin–orbit coupling a gap in r²SCAN+rVV10 is usually too narrow, so it needn't be nearer the real one than the gap without."], "values": {"host_band_gap_eV": 2.95, "stable_charges": [1, -1], "transition_levels": [{"charges": "+1/-1", "above_valence_band_eV": 1.83, "below_conduction_band_eV": 1.12}]}, "structure": {"cell": {"a": 7.279, "c": 10.672}, "sites": [["Ga", "8b", 0, 0.2252, 0], ["Te", "4a", 0, 0, 0.5994], ["Se", "8b", 0, 0.2497, 0.2256]], "relaxed_in": "r²SCAN+rVV10", "starting_structure": "a calculated one from the Materials Project"}, "ground_state": {"method": "r²SCAN+rVV10", "program": "our DFT code", "energy_above_hull_meV_per_atom": 0, "magnetic_order": "none"}, "notes_on_the_results": {"notes": ["As the Fermi level rises through the gap, the defect's charge goes from +1 to −1. (+1/−1) lies 1.83 eV above the valence-band top and 1.12 eV below the conduction-band bottom. It takes more than one electron at once (negative U), and there the charge 0 lies 0.44 eV higher.", "Counting from the valence-band top, the study from r²SCAN+rVV10's energies, in HSE06's gap of 2.5 eV, has (+1/−1) at 1.49 eV. That puts (+1/−1) 1.04 eV below HSE06's conduction-band bottom.", "At a charge of +1, it has 1 Te at 1.69 Å. At a charge of −1, it has 1 Ga at 1.59 Å, and one Te atom has moved 0.7 Å away from it."]}, "run_times": {"this_property": ["Our DFT code, r²SCAN DFPT permittivity and Born charges with their ground state (10 atoms, 75 k-points, further k-points of its own for the field's response): 41 s on 4 vCPUs (AMD EPYC 9R45).", "Our DFT code, RPA@r²SCAN dielectric matrix at one q-point with its ground state (10 atoms, 4 k-points, 1,179 empty bands, 150 eV screening cutoff): 41 s on 16 vCPUs (Intel Xeon).", "Our DFT code, DD-RSH-CAM single point (10 atoms, 75 k-points): 78 s on 16 vCPUs (AMD EPYC).", "Our DFT code, DD-RSH-CAM's screened stand-in single point with band energies (10 atoms, 75 k-points, bands at 1 k-point): 85 s on 16 vCPUs (AMD EPYC).", "Our DFT code, r²SCAN single point, 2 runs (10 atoms): 11 s (75 k-points) and 16 s (5×5×5 k-mesh) on 4 vCPUs (Intel Xeon 6975P-C).", "Our DFT code, r²SCAN single point with band energies, 3 runs (10 atoms, 75 k-points): from 13 s (bands at 4 k-points) to 23 s (bands at 43 k-points) on 4 vCPUs, summing to 56 s.", "Our DFT code, HSE06 single point with band energies (10 atoms, 75 k-points, bands at 1 k-point): 83 s on 16 vCPUs (AMD EPYC).", "Our DFT code, r²SCAN DFPT Γ-point phonons, permittivity and Born charges with their ground state (10 atoms, 75 k-points, further k-points of its own for the field's response): 49 s on 16 vCPUs (AMD EPYC).", "pydefect, finite-size charge corrections, 16 runs: 2 to 4 s each on 4 vCPUs, summing to 43 s.", "Its runs, timed or not, include those on the perfect crystal, and the semilocal search for the defect's structures."]}}